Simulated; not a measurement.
{"formula": "In6Ga2Bi", "space_group": "C2/m", "property": "orbital make-up of the electronic states", "method": {"name": "r²SCAN, with Löwdin's projections of the states", "program": "our DFT code", "known_error": "In our tests on 61 crystals, our DFT code and VASP agreed within 0.05 eV on a centre and 1 point on a share nine times in ten, but another choice of orbitals often changes a share by 10 to 60% of itself, and typically moves a centre by 0.1 eV, or by 0.3 for an early metal's d and 0.7 for a metal's p."}, "notes": ["Our DFT code projects the states on free atoms' orbitals, made orthogonal by Löwdin's method, and our own script averages over energy, so counts and shares are approximate.", "A shell's centre is the mean energy of the middle 80% of its filled states, over all its element's atoms, and its marks are the means around their 10% and 90% points. Its count includes its share of the bonds, so a formally empty shell has one too.", "Energies are from the Fermi level, and states are counted down to −17 eV. A shell may have gaps between its marks, so its centre is a mean and needn't be a level. Weight in a distant band can pull a mark far out, and the centre too.", "Densities of states are of both spins, and are converged to about 5%, except beside narrow peaks and in dips. Those at the Fermi level are averaged over about 0.1 eV, so beside a steep edge they take in its tail.", "The rest of the states lies in shells that aren't named, such as most elements' outer s, or in no orbital, as between the atoms.", "These states are calculated without spin–orbit coupling, which would split Bi 6p and In 5p."], "values": {"filled_shells": {"In 5s": {"electrons_per_atom": 1.3, "centre_eV": -4.54, "lower_mark_eV": -8.2, "upper_mark_eV": -1.1}, "In 5p": {"electrons_per_atom": 1.6, "centre_eV": -3.68, "lower_mark_eV": null, "upper_mark_eV": -0.6}, "Ga 4s": {"electrons_per_atom": 1.2, "centre_eV": -5.77, "lower_mark_eV": -9.2, "upper_mark_eV": -1.5}, "Ga 4p": {"electrons_per_atom": 2.1, "centre_eV": -3.53, "lower_mark_eV": -8.0, "upper_mark_eV": -0.6}, "Bi 6s": {"electrons_per_atom": 1.8, "centre_eV": -10.62, "lower_mark_eV": -11.9, "upper_mark_eV": -4.2}, "Bi 6p": {"electrons_per_atom": 2.9, "centre_eV": -2.83, "lower_mark_eV": -6.6, "upper_mark_eV": -0.6}}, "states_at_the_fermi_level_per_eV_per_atom": 0.41, "mean_states_per_eV_per_atom_in_ranges_from_the_fermi_level": {"−1.5 to 0 eV": 0.43, "−0.3 to 0 eV": 0.43, "0 to 0.3 eV": 0.43, "0 to 1.5 eV": 0.46}, "shares_at_the_fermi_level_percent": {"In 5p": 44, "In 5s": 19, "Ga 4p": 16, "Bi 6p": 13, "Ga 4s": 5, "Bi 6s": 1, "the rest": 3}, "states_at_the_fermi_level_per_eV_per_atom_of_its_element": {"In 5s": 0.12, "In 5p": 0.27, "Ga 4s": 0.091, "Ga 4p": 0.3, "Bi 6s": 0.033, "Bi 6p": 0.46}}, "structure": {"cell": {"a": 11.251, "b": 4.35, "c": 10.164, "beta": 110.48}, "sites": [["In", "4i", 0.1384, 0, 0.5217], ["In", "4i", 0.2478, 0, 0.884], ["In", "4i", 0.5046, 0, 0.2674], ["Ga", "4i", 0.2338, 0, 0.2937], ["Bi", "2a", 0, 0, 0]], "relaxed_in": "r²SCAN", "starting_structure": "a calculated one from the Alexandria database"}, "ground_state": {"method": "r²SCAN", "program": "our DFT code", "energy_above_hull_meV_per_atom": 95, "magnetic_order": "none"}, "notes_on_the_results": {"notes": ["Part of In 5p lies far down, among the s bands, which pull its lower mark down to −8.8 eV, so that isn't given as a value.", "Within 1.5 eV of the Fermi level the density of states, per eV and atom and averaged over about 0.1 eV, is highest (0.52) at the upper end of that range. Within 1.5 eV of the Fermi level it is lowest (0.41) at the Fermi level."]}, "run_times": {"this_property": ["Our DFT code, r²SCAN single point with density of states (9 atoms, 9×9×9 k-mesh, 17×17×17 k-mesh for the density of states): 1.8 min on 16 vCPUs (AMD EPYC)."]}}